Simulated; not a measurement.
{"series": "Exchange of tBu in AsH2(tBu) with a co-reactant, in the gas", "what_changes": "the co-reactant", "about": "These values are gathered from the members' own records, and the series may have further members that aren't given here. A pair of members is compared in the methods that have both. The methods disagree on it if two put it in opposite orders, each by more than any stated margin, and it's otherwise too close to tell if one is within that margin. Signs are counted likewise. A percentage is null where the mean size is within the margin. Agreement between methods doesn't show that they're right.", "quantities": [{"quantity": "the reaction's enthalpy at 298 K, in kJ/mol", "methods_and_checks": ["Single points, in Gaussian bases, on PBE0-D3(BJ) structures, with shared vibrational and spin–orbit terms. CCSD(T) is in a triple-zeta basis, with MP2's correction to quadruple zeta. A member may never have been made. The check that follows covers only the members that are marked as within it. On 30 measured exchange enthalpies (nearly all the mean, per ligand, of replacing all of a centre's halides, methyls or hydrides with HF or water), ωB97M-V is off by a mean of 5 kJ/mol (11%), and passes the marks that were set beforehand."], "members": [{"member": "HF, which leaves F on the centre and gives H–tBu", "note": "It's within the check.", "ωB97M-V": -19.9, "PBE0-D3(BJ)": -12.1, "r²SCAN-D4": -20.9, "ωB97M(2)": -14.5, "CCSD(T)": -3.5}, {"member": "NH3, which leaves NH2 on the centre and gives H–tBu", "ωB97M-V": 14.3, "PBE0-D3(BJ)": 15.8, "r²SCAN-D4": 14.7, "ωB97M(2)": 16.5, "CCSD(T)": 20.6}, {"member": "H2O, which leaves OH on the centre and gives H–tBu", "ωB97M-V": 5.3, "PBE0-D3(BJ)": 9.8, "r²SCAN-D4": 4.5, "ωB97M(2)": 8.1, "CCSD(T)": 15.4}], "agreement": {"margin": 4.0, "all methods": {"on_each_member's_sign": {"agree": 2, "disagree": 0, "too_close_to_tell": 1}, "on_each_pair's_order": {"agree": 3, "disagree": 0}}, "PBE0-D3(BJ) against ωB97M-V": {"on_each_member's_sign": {"agree": 3, "disagree": 0}, "on_each_pair's_order": {"agree": 3, "disagree": 0}, "mean_difference": 4.6, "mean_absolute_difference_as_percent_of_the_mean_size": 34.9, "mean_absolute_difference_in_changes_between_members_as_percent_of_their_mean_size": 18.4}, "r²SCAN-D4 against ωB97M-V": {"on_each_member's_sign": {"agree": 3, "disagree": 0}, "on_each_pair's_order": {"agree": 3, "disagree": 0}, "mean_difference": -0.467, "mean_absolute_difference_as_percent_of_the_mean_size": 5.6, "mean_absolute_difference_in_changes_between_members_as_percent_of_their_mean_size": 4.1}, "ωB97M(2) against ωB97M-V": {"on_each_member's_sign": {"agree": 3, "disagree": 0}, "on_each_pair's_order": {"agree": 3, "disagree": 0}, "mean_difference": 3.47, "mean_absolute_difference_as_percent_of_the_mean_size": 26.3, "mean_absolute_difference_in_changes_between_members_as_percent_of_their_mean_size": 9.4}, "CCSD(T) against ωB97M-V": {"on_each_member's_sign": {"agree": 2, "disagree": 0, "too_close_to_tell": 1}, "on_each_pair's_order": {"agree": 3, "disagree": 0}, "mean_difference": 10.9, "mean_absolute_difference_as_percent_of_the_mean_size": 83.0, "mean_absolute_difference_in_changes_between_members_as_percent_of_their_mean_size": 29.5}}}, {"quantity": "the saddle point's enthalpy over the separate reactants at 298 K, in kJ/mol", "methods_and_checks": ["Single points, in Gaussian bases, on PBE0-D3(BJ) structures, with shared vibrational and spin–orbit terms. CCSD(T) is in a triple-zeta basis, with MP2's correction to quadruple zeta. A member may never have been made. The check that follows covers only the members that are marked as within it. A check on 9 measured activation energies (of β-hydride elimination from alkyls of B, Al and Ga, and of the decay of SiH4, Si2H6 and GeH4) missed its marks, as only 5 gave a saddle in PBE0. With ωB97M-V added for such saddles, 9 of the same cases give one, and ωB97M-V is off by a mean of 10 kJ/mol (6.3%), and most on Si2H6, whose saddle lies under its products. Its changes between like molecules are 83% off, and too few are clear for a verdict. Any complex of the two reactants isn't calculated here. Where a Lewis acid meets a base such as NH3 or H2O, the barrier from their complex can be higher by 100 kJ/mol or more."], "members": [{"member": "HF, which leaves F on the centre and gives H–tBu", "ωB97M-V": 225.7, "PBE0-D3(BJ)": 216.5, "r²SCAN-D4": 202.8, "ωB97M(2)": 233.1, "CCSD(T)": 242.7}, {"member": "NH3, which leaves NH2 on the centre and gives H–tBu", "ωB97M-V": 268.3, "PBE0-D3(BJ)": 247.8, "r²SCAN-D4": 245.3, "ωB97M(2)": 273.1, "CCSD(T)": 273.9}, {"member": "H2O, which leaves OH on the centre and gives H–tBu", "ωB97M-V": 265.6, "PBE0-D3(BJ)": 249.7, "r²SCAN-D4": 238.9, "ωB97M(2)": 271.4, "CCSD(T)": 274.2}], "agreement": {"margin": 4.0, "all methods": {"on_each_member's_sign": {"agree": 3, "disagree": 0}, "on_each_pair's_order": {"agree": 2, "disagree": 0, "too_close_to_tell": 1}}, "PBE0-D3(BJ) against ωB97M-V": {"on_each_member's_sign": {"agree": 3, "disagree": 0}, "on_each_pair's_order": {"agree": 2, "disagree": 0, "too_close_to_tell": 1}, "mean_difference": -15.2, "mean_absolute_difference_as_percent_of_the_mean_size": 6.0, "mean_absolute_difference_in_changes_between_members_as_percent_of_their_mean_size": 26.5}, "r²SCAN-D4 against ωB97M-V": {"on_each_member's_sign": {"agree": 3, "disagree": 0}, "on_each_pair's_order": {"agree": 2, "disagree": 0, "too_close_to_tell": 1}, "mean_difference": -24.2, "mean_absolute_difference_as_percent_of_the_mean_size": 9.6, "mean_absolute_difference_in_changes_between_members_as_percent_of_their_mean_size": 8.9}, "ωB97M(2) against ωB97M-V": {"on_each_member's_sign": {"agree": 3, "disagree": 0}, "on_each_pair's_order": {"agree": 2, "disagree": 0, "too_close_to_tell": 1}, "mean_difference": 6.0, "mean_absolute_difference_as_percent_of_the_mean_size": 2.4, "mean_absolute_difference_in_changes_between_members_as_percent_of_their_mean_size": 6.1}, "CCSD(T) against ωB97M-V": {"on_each_member's_sign": {"agree": 3, "disagree": 0}, "on_each_pair's_order": {"agree": 2, "disagree": 0, "too_close_to_tell": 1}, "mean_difference": 10.4, "mean_absolute_difference_as_percent_of_the_mean_size": 4.1, "mean_absolute_difference_in_changes_between_members_as_percent_of_their_mean_size": 26.8}}}]}